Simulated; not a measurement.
{"formula": "Rb2PuHfTe4", "space_group": "P2/m", "property": "electric field gradients and quadrupole couplings", "method": {"name": "r²SCAN+rVV10", "program": "dft", "known_error": "In our tests on 74 crystals, none a known magnet or with a U, 83 quadrupole couplings lay typically 10% from the measured ones, but small ones can be far off, and in four salts with nearly degenerate d orbitals Fe's Mössbauer splittings were mostly 1.6 to 3 times too large."}, "notes": ["The gradients are for atoms at rest. Vzz is the tensor's principal value of largest size. A coupling is the size of eQVzz/h, for the isotope's tabulated quadrupole moment Q (Stone, IAEA, INDC(NDS)-0833, 2021). A site's number counts its element's sites in the structure's order.", "Spin–orbit coupling is left out, which can move the gradients at and beside Pu, Hf and Te. In our tests it moved some heavy elements' by next to nothing, and Bi's in Bi₂Se₃ by over half.", "The gradients are those of the magnetic state, whose order, uneven filling of the orbitals or slight distortion can give a site a gradient or an asymmetry that the structure's symmetry forbids. Where it makes a site's atoms differ, the largest is given. An NQR line leaves out the hyperfine field of that order, which would split it.", "The remaining notes are on the crystal's structure and ground state.", "A partly filled 5f shell has several states in r²SCAN, and a calculation can end in one that is up to 0.1 eV per atom above the lowest, with another gap and another ranking of the magnetic orders. In our tests, r²SCAN's volumes for metals with moments on plutonium ran from 6% too small to 10% too large.", "The ground state's moments on plutonium are the spins alone, without the orbital moments that spin–orbit coupling brings. The real moments on plutonium, and their order, may be quite different, and in many such metals they vanish.", "DFT can miss strong correlation in the 5f bands of plutonium, so the real states at the Fermi level may be quite different.", "r²SCAN+rVV10 can give a metal moments that are too large, or that the real one lacks, and can choose the wrong order."], "caution": "Some of these results are doubtful; see the notes after them.", "structure": {"cell": {"a": 7.647, "b": 4.36, "c": 8.845, "beta": 106.21}, "sites": [["Rb", "1a", 0, 0, 0], ["Rb", "1e", 0.5, 0.5, 0], ["Pu", "1f", 0, 0.5, 0.5], ["Hf", "1g", 0.5, 0, 0.5], ["Te", "2m", 0.2558, 0, 0.7039], ["Te", "2n", 0.2872, 0.5, 0.3051]], "relaxed_in": "r²SCAN+rVV10", "starting_structure": "a calculated one from the Alexandria database"}, "values": {"sites": {"Rb1": {"Vzz_1e21_V_per_m2": -3.55, "asymmetry": 0.36, "Vzz_axis": "at 44° to its shortest bond (to Te)", "isotope": "87Rb", "quadrupole_coupling_size_MHz": 11.4, "highest_NQR_line_MHz": 5.85}, "Rb2": {"Vzz_1e21_V_per_m2": -4.43, "asymmetry": 0.24, "Vzz_axis": "at 43° to its shortest bond (to Te)", "isotope": "87Rb", "quadrupole_coupling_size_MHz": 14.3, "highest_NQR_line_MHz": 7.22}, "Pu": {"Vzz_1e21_V_per_m2": null}, "Hf": {"Vzz_1e21_V_per_m2": -6.56, "asymmetry": 0.3, "isotope": "177Hf", "quadrupole_coupling_size_MHz": 535, "highest_NQR_line_MHz": 114}, "Te1": {"Vzz_1e21_V_per_m2": 11.6, "asymmetry": 0.12}, "Te2": {"Vzz_1e21_V_per_m2": -13.2, "asymmetry": 0.44}}}, "ground_state": {"method": "r²SCAN+rVV10", "program": "dft", "energy_above_hull_meV_per_atom": 33, "magnetic_order": "antiferromagnetic", "kind_of_order_is_decided_in_this_method": false}, "notes_on_the_results": {"notes": ["In 10²¹ V/m², Vzz comes out as −13.1 (asymmetry 0.25) at Pu. That isn't given as a value, since the f shell may be partly filled, and this calculation can't be relied on for which of its orbitals are filled.", "At Hf, Te1 and Te2, a coarser mesh of k-points may change the gradient by up to a quarter, or by 0.04 × 10²¹ V/m² where it is small.", "The remaining notes are on the crystal's structure and ground state.", "The magnetic order is undecided, since the lowest states are too close to rank with confidence."]}, "run_times": {"this_property": ["r²SCAN+rVV10 single point with electric field gradients, 2 runs (16 atoms, spin-polarised): 3.7 min (168 k-points) and 6.2 min (336 k-points) on 16 vCPUs (Intel Xeon)."]}}